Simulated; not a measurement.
{"title": "First ligand exchange, on hydroxylated α-Al₂O₃(0001), with 15.3 bridging OH per nm²: BMe₃ binds at O–H and loses Me as CH₄", "sort": "first ligand exchange", "process": "Steps of this sort occur in a precursor's half-cycle of atomic layer deposition. These molecules and this surface are one of many combinations that were calculated for comparison, and need not be a working process.", "equation": "O–H* + BMe₃ → O–BMe₂* + CH₄", "notation": "A star marks what is bound to the surface. Me is methyl.", "surface": "hydroxylated α-Al₂O₃(0001), with 15.3 bridging OH per nm²", "molecules": ["BMe₃, trimethylborane", "CH₄, methane"], "series": [{"series": "on several surfaces: BMe₃ binds at X–H and loses Me as CH₄", "what_changes": "the surface", "here": "hydroxylated α-Al₂O₃(0001), with 15.3 bridging OH per nm²"}, {"series": "on hydroxylated α-Al₂O₃(0001), with 15.3 bridging OH per nm²: MMe₃ binds at O–H and loses Me as CH₄", "what_changes": "the central atom M", "here": "B"}, {"series": "on hydroxylated α-Al₂O₃(0001), with 15.3 bridging OH per nm²: BL₃ binds at O–H and loses L as HL", "what_changes": "the ligand L", "here": "Me"}], "method": {"slab": "The slab was cut from the bulk crystal, with 4 Al–O₃–Al layers, of which the lowest is held. Each outer Al was replaced by three H. Its back is bare and relaxed. The cell has r²SCAN+rVV10's own lattice constants. For this record DFT relaxed all but the 35 held atoms of the slab's 154 (Al₄₉H₂₁O₈₄), in a periodic cell of 12.58 by 12.58 Å at 120° (1.37 nm²) that is 22.5 Å high. Any DFT that went into making the slab beforehand, as for its lattice constants, was done in our DFT code, another plane-wave PAW code.", "dft": "Plane-wave PAW DFT in VASP 6.6.1, with a cutoff of 500 eV, the Γ point alone, Gaussian smearing of 0.01 eV and a dipole correction. Each gas is one molecule in a box, at the same cutoff. The PAW datasets are VASP's Al, B_GW, C_GW_new, H_GW and O_GW_new, whose projectors are applied in real space on slabs. Structures were converged on r²SCAN+rVV10's own forces, to 0.03 eV/Å unless a doubt says otherwise, by our optimiser, in which a learned potential only chooses the next point. Each energy is then a single point from a fresh start, with its total moment held at a whole number. Where a closed shell on a slab had orbitals that polarise easily, or a narrow gap, a start with opposed moments was tried too, and a triplet if that won, if the gap was narrow or, in r²SCAN+rVV10, if one atom had filled and empty levels close together. A molecule with a small gap was tried at other total moments. Other methods began from r²SCAN+rVV10's moments, and on a slab kept an open shell's total. The lowest state is given, and that search can miss a lower one. The values in HSE06-D3(BJ), rev-vdW-DF2 and RPBE are such single points on r²SCAN+rVV10's structures, and not those methods' own minima or saddles. RPBE has no dispersion term, so can put a state that dispersion binds, as it does a large adsorbed molecule, far too high. Short launches in RPBE start each run, seed its spins, and print the charges of r²SCAN+rVV10's orbitals, which they then hold still. Their energies and forces, of which VASP can warn, aren't used.", "search": "Paths were searched with the potential PET-MAD (PET-MAD-S 1.6, learned from r²SCAN without spin), with D3(BJ) added. From 18 choices of reacting atoms it relaxed 232 poses with the bonds half made, tried to climb from 34 of them to saddles, and drove the bonds from 20 other starts, and found 40 paths, repeats included. The choices were of these sorts: at an OH bonded to two Al, with that group's own hydrogen; at an OH bonded to two Al, with the proton of a neighbour, an OH bonded to two Al. A second learned potential made 152 further searches for saddles and relaxed 200 poses of the adsorbed gas. 4 of the lowest paths were then tried in DFT. Each saddle has a negative curvature in DFT, and was followed down on both sides. A lower path, or another reaction altogether, may exist. Any barrier between the gas and the path's start wasn't searched for in DFT.", "zero_point_terms": "They are harmonic, from the vibrations of 20 atoms at and around the reacting bonds, with all the others held. Each is for r²SCAN+rVV10's own states, and needn't suit a method whose value is between others. DFT's are from central differences of 0.03 Å, which soften the turning of an X–H, so that a free H₂'s or HF's reads up to about 200i cm⁻¹. "}, "known_errors": ["This sort of step missed our check against measurements. Against 4 measured apparent activation energies, of silanes with silica's OH and of water with Al–CH₃, with zero-point terms added, r²SCAN+rVV10 was off by 0.27 eV on average (31% of their mean size), and too low in 2. On the same structures the error was 0.26 eV (30%) in HSE06-D3(BJ), 0.28 eV (33%) in rev-vdW-DF2, 0.48 eV (56%) in RPBE. Of 5 differences over 0.3 eV between those cases, r²SCAN+rVV10 had the right sign in 3, and was off by 0.45 eV (55%) on average. One reference was measured in supercritical CO₂, and one is our slope through two measured rates. No barrier of a metal precursor, or on a nitride, was checked. As a rough test of energies, one molecule's ligand exchanges in r²SCAN+rVV10 released this share of a whole cycle's measured heat, which includes the film's condensation: 72% for Al₂O₃. These checks, and any counts of repeated searches, are from calculations in our DFT code, another code. On our DFT code's structures for 81 cases, VASP's barriers and energies differed from that code's by a mean 0.016 eV in r²SCAN+rVV10 (1.4% of their mean size), by 0.009 eV or less in HSE06-D3(BJ) and RPBE (under 1%), and by 0.031 eV in rev-vdW-DF2 (3%). In the 38 quickest of 64 cases that were repeated whole, r²SCAN+rVV10's values differed by a median 0.013 eV (1%). But three of those searches ended with another path or site, and had values up to fourfold, or 1.5 eV, apart.", "In 97 random steps of this kind, searched with one potential, a second search with twice the tries found a path more than 0.1 eV lower, or one with no barrier, in 16, where barriers averaged 0.9 eV. Three slower ones hadn't ended, and neither search can find a mechanism that wasn't among its routes.", "In our DFT code, a finer k-mesh moved barriers and reaction energies by under 0.01 eV on average (under 1%), and by 0.17 eV at most.", "Energies are electronic ones, extrapolated to no smearing, with no zero-point, thermal or entropy terms and no spin–orbit coupling. They hold for this slab and coverage, and the slab's size wasn't varied for this case."], "reacting_bonds": {"site_and_mechanism": "at an OH bonded to two Al, with the proton of a neighbour, an OH bonded to two Al", "bonds_to_form": ["H151–C156", "B155–O114"], "bonds_to_break": ["O128–H151", "B155–C156"], "pairs_that_the_search_drew_together": ["H135–O128"], "bonds_free_to_break_or_stay": ["O114–H135"]}, "outcome": "Two saddles were found on the path.", "values": [{"quantity": "barrier", "definition": "The energy of saddle 1 less that of the adsorbed complex. It's the path's largest rise from a minimum to a later saddle. The path itself starts 0.22 eV above the latter, and no barrier between those two was calculated.", "eV": {"r²SCAN+rVV10": 1.4, "HSE06-D3(BJ)": 1.32, "rev-vdW-DF2": 1.32, "RPBE": 1.78}, "agreement": "The slab's 3 methods with dispersion span 0.08 eV, or 6% of r²SCAN+rVV10's value.", "zero_point_term_to_add_eV": {"r²SCAN+rVV10": 0.02}}, {"quantity": "saddle's energy from the gas", "definition": "The energy of saddle 1 less that of the reactants apart. It's negative where the saddle lies below the gas's level.", "eV": {"r²SCAN+rVV10": 0.86, "HSE06-D3(BJ)": 0.77, "rev-vdW-DF2": 0.84, "RPBE": 2.1}, "agreement": "The slab's 3 methods with dispersion agree on the sign, and span 0.09 eV, or 10% of r²SCAN+rVV10's value. RPBE, without dispersion, has the same sign as r²SCAN+rVV10.", "zero_point_term_to_add_eV": {"r²SCAN+rVV10": 0.08}}, {"quantity": "reverse barrier", "definition": "The energy of saddle 1 less that of the path's end. It's the largest such rise on the way back from the path's end.", "eV": {"r²SCAN+rVV10": 2.34, "HSE06-D3(BJ)": 2.27, "rev-vdW-DF2": 2.26, "RPBE": 2.6}, "agreement": "The slab's 3 methods with dispersion span 0.08 eV, or 3% of r²SCAN+rVV10's value.", "zero_point_term_to_add_eV": {"r²SCAN+rVV10": 0.04}}, {"quantity": "largest rise", "definition": "Each method's own largest rise from one state to a later one, between the reactants and the products, among the states that it calculated. In r²SCAN+rVV10 it's from the adsorbed complex to saddle 1.", "eV": {"r²SCAN+rVV10": 1.4, "HSE06-D3(BJ)": 1.32, "rev-vdW-DF2": 1.32, "RPBE": 2.1}, "agreement": "The slab's 3 methods with dispersion span 0.08 eV, or 6% of r²SCAN+rVV10's value.", "zero_point_term_to_add_eV": {"r²SCAN+rVV10": 0.02}}, {"quantity": "adsorption energy", "definition": "The energy of the adsorbed complex less that of the reactants apart. It's negative where the gas binds, before it reacts. Only places near the reacting sites were searched.", "eV": {"r²SCAN+rVV10": -0.54, "HSE06-D3(BJ)": -0.55, "rev-vdW-DF2": -0.48, "RPBE": 0.32}, "agreement": "The slab's 3 methods with dispersion agree on the sign, and span 0.07 eV, or 13% of r²SCAN+rVV10's value. RPBE, without dispersion, has the opposite sign to r²SCAN+rVV10.", "zero_point_term_to_add_eV": {"r²SCAN+rVV10": 0.06}}, {"quantity": "reaction energy", "definition": "The energy of the products apart less that of the reactants apart. It's negative where the step releases energy. The surface after was relaxed from this path's end, and may not be in its lowest form.", "eV": {"r²SCAN+rVV10": -1.28, "HSE06-D3(BJ)": -1.29, "rev-vdW-DF2": -1.24, "RPBE": -0.59}, "agreement": "The slab's 3 methods with dispersion agree on the sign, and span 0.05 eV, or 4% of r²SCAN+rVV10's value. RPBE, without dispersion, has the same sign as r²SCAN+rVV10.", "zero_point_term_to_add_eV": {"r²SCAN+rVV10": 0.01}}, {"quantity": "reaction energy before anything leaves", "definition": "The energy of the path's end less that of the reactants apart.", "eV": {"r²SCAN+rVV10": -1.48, "HSE06-D3(BJ)": -1.5, "rev-vdW-DF2": -1.42, "RPBE": -0.5}, "agreement": "The slab's 3 methods with dispersion agree on the sign, and span 0.08 eV, or 5% of r²SCAN+rVV10's value. RPBE, without dispersion, has the same sign as r²SCAN+rVV10.", "zero_point_term_to_add_eV": {"r²SCAN+rVV10": 0.04}}, {"quantity": "desorption energy of what leaves", "definition": "The energy of the products apart less that of the path's end. It includes the surface's relaxation afterwards, and no barrier to it was searched for.", "eV": {"r²SCAN+rVV10": 0.2, "HSE06-D3(BJ)": 0.21, "rev-vdW-DF2": 0.18, "RPBE": -0.09}, "agreement": "The slab's 3 methods with dispersion agree on the sign, and span 0.03 eV, or 15% of r²SCAN+rVV10's value. RPBE, without dispersion, has the opposite sign to r²SCAN+rVV10.", "zero_point_term_to_add_eV": {"r²SCAN+rVV10": -0.03}}], "rate_constants": {"about": "log₁₀ of rates in s⁻¹ over one saddle at one site, by harmonic transition-state theory. Each takes its method's energies, and r²SCAN+rVV10's quantum vibrations of the atoms that the zero-point terms cover, with those under 50 cm⁻¹ raised to that. The spread is that of the methods with dispersion. It isn't the whole error, since tunnelling, other paths, anharmonic motion and the other atoms' entropy are left out. None is given where a barrier is too low for the theory, or from a molecule that the method binds by under 3kT. They haven't been checked against measurements, and aren't rates of growth or etching.", "tables": [{"of": "From the gas over saddle 1. It's for a free site and an ideal gas at 1 Torr, and holds while adsorbed molecules mostly desorb again. None is given where they would mostly fill the site.", "rates": [{"celsius": 100, "log10_per_second": {"r²SCAN+rVV10": -13.7, "HSE06-D3(BJ)": -12.6, "rev-vdW-DF2": -13.5, "RPBE": -30.6}, "spread_in_decades": 1.1}, {"celsius": 200, "log10_per_second": {"r²SCAN+rVV10": -11.1, "HSE06-D3(BJ)": -10.2, "rev-vdW-DF2": -10.9, "RPBE": -24.4}, "spread_in_decades": 0.9}, {"celsius": 300, "log10_per_second": {"r²SCAN+rVV10": -9.3, "HSE06-D3(BJ)": -8.6, "rev-vdW-DF2": -9.2, "RPBE": -20.3}, "spread_in_decades": 0.7}, {"celsius": 400, "log10_per_second": {"r²SCAN+rVV10": -8.1, "HSE06-D3(BJ)": -7.5, "rev-vdW-DF2": -8.0, "RPBE": -17.4}, "spread_in_decades": 0.6}]}, {"of": "From the adsorbed complex over saddle 1. The molecule can desorb instead, so this doesn't rank gases by how readily they react.", "rates": [{"celsius": 100, "log10_per_second": {"r²SCAN+rVV10": -8.3, "HSE06-D3(BJ)": -7.3, "rev-vdW-DF2": -7.2, "RPBE": null}, "spread_in_decades": 1.1}, {"celsius": 200, "log10_per_second": {"r²SCAN+rVV10": -4.3, "HSE06-D3(BJ)": -3.5, "rev-vdW-DF2": -3.5, "RPBE": null}, "spread_in_decades": 0.8}, {"celsius": 300, "log10_per_second": {"r²SCAN+rVV10": -1.7, "HSE06-D3(BJ)": -1.0, "rev-vdW-DF2": -1.0, "RPBE": null}, "spread_in_decades": 0.7}, {"celsius": 400, "log10_per_second": {"r²SCAN+rVV10": 0.1, "HSE06-D3(BJ)": 0.7, "rev-vdW-DF2": 0.7, "RPBE": null}, "spread_in_decades": 0.6}]}, {"of": "Backwards from the path's end over saddle 1. The molecule can desorb instead, so this doesn't rank gases by how readily they react.", "rates": [{"celsius": 100, "log10_per_second": {"r²SCAN+rVV10": -21.8, "HSE06-D3(BJ)": -21.0, "rev-vdW-DF2": -20.8, "RPBE": null}, "spread_in_decades": 1.0}, {"celsius": 200, "log10_per_second": {"r²SCAN+rVV10": -15.2, "HSE06-D3(BJ)": -14.5, "rev-vdW-DF2": -14.4, "RPBE": null}, "spread_in_decades": 0.8}, {"celsius": 300, "log10_per_second": {"r²SCAN+rVV10": -10.9, "HSE06-D3(BJ)": -10.3, "rev-vdW-DF2": -10.3, "RPBE": null}, "spread_in_decades": 0.6}, {"celsius": 400, "log10_per_second": {"r²SCAN+rVV10": null, "HSE06-D3(BJ)": -7.4, "rev-vdW-DF2": null, "RPBE": null}}]}]}, "notes": ["Where two minima follow each other on the path, the saddle between them wasn't located. They can differ in conformation or in bonding.", "A separate search over sites and conformers found no product of this equation alone that lies more than 0.05 eV below this path's.", "HSE06-D3(BJ)'s exact exchange is on VASP's coarser grid (PRECFOCK = Fast). "], "states": {"about": "All of these are r²SCAN+rVV10's, unless a key names another method. An atom's number is its place in the cell, and a bonded neighbour is any atom within about 1.3 times the sum of the covalent radii, which at a saddle can be a mere contact. Energies count from the surface before the step, with any arriving gas far away. An imaginary wavenumber is from DFT's curvature along a direction that the optimiser's model gave, so its size is roughly a lower limit. Stiff vibrations are the harmonic ones above 1300 cm⁻¹, of the atoms around the reacting bonds alone. A slab's gap and edges are those of the whole thin slab at its k-points, surface states and underside included, so they aren't the material's own. Where a molecule has no bound empty level, its LUMO is a state of its box. The dipole is the whole cell's, and is positive where its positive end is on top. Bader's charges are from VASP's smooth valence density, in basins that critic2 found, and in tests lay up to 0.23 e from those of our DFT code (about 6% of Si's, and 10% of H's). ", "in_order": [{"state": "the surface before the step", "is": "a minimum", "lengths_Å": {"O128–H151": 0.97, "H135–O128": 2.26, "O114–H135": 0.96}, "stiff_vibrations_per_cm": [3583, 3806], "bonded_neighbours_Å": {"O114": "H135 0.96, Al110 1.83, Al100 1.94", "O128": "H151 0.97, Al109 1.82, Al100 1.92", "H135": "O114 0.96", "H151": "O128 0.97"}, "bader_charges_e": {"O114": -1.46, "O128": -1.52, "H135": 0.62, "H151": 0.67}, "gap_eV": {"r²SCAN+rVV10": 4.98, "HSE06-D3(BJ)": 5.65}, "band_edges_from_the_vacuum_eV": {"r²SCAN+rVV10": {"highest_filled": -5.57, "lowest_empty": -0.59}, "HSE06-D3(BJ)": {"highest_filled": -6.33, "lowest_empty": -0.68}}, "dipole_e_Å": 0.84}, {"state": "the arriving gas", "is": "a molecule of BC₃H₉", "lengths_Å": {"B155–C156": 1.57}, "bonded_neighbours_Å": {"B155": "C164 1.57, C160 1.57, C156 1.57", "C156": "H159 1.09, H158 1.10, H157 1.10, B155 1.57"}, "bader_charges_e": {"B155": 2.0, "C156": -0.53}, "homo_lumo_gap_eV": {"r²SCAN+rVV10": 6.68, "HSE06-D3(BJ)": 7.56}}, {"state": "the adsorbed complex", "is": "a minimum off the path, the lowest that was found with the gas whole, which may lie at another site", "energy_eV": -0.54, "lengths_Å": {"B155–C156": 1.57, "C164–H141": 2.34, "B155–O128": 2.77}, "bonded_neighbours_Å": {"O128": "H151 0.98, Al109 1.83, Al100 1.96", "H141": "O121 0.96", "B155": "C156 1.57, C164 1.57, C160 1.58", "C156": "H159 1.09, H158 1.10, H157 1.10, B155 1.57", "C164": "H165 1.10, H166 1.10, H167 1.10, B155 1.57"}, "bader_charges_e": {"O128": -1.51, "H141": 0.64, "B155": 2.03, "C156": -0.59, "C164": -0.64, "sum over the atoms from the gas": 0.0}, "gap_eV": {"r²SCAN+rVV10": 4.94, "HSE06-D3(BJ)": 5.62}, "dipole_e_Å": 0.85}, {"state": "the path's start", "is": "a minimum", "energy_eV": -0.32, "lengths_Å": {"H151–C156": 4.12, "B155–O114": 3.16, "O128–H151": 0.96, "B155–C156": 1.57, "H135–O128": 2.25, "O114–H135": 0.96}}, {"state": "saddle 1", "is": "a saddle", "energy_eV": 0.86, "lengths_Å": {"H151–C156": 2.29, "B155–O114": 1.64, "O128–H151": 0.97, "B155–C156": 1.67, "H135–O128": 0.98, "O114–H135": 1.94}, "angles_deg": {"O128–H151–C156": 142, "B155–C156–H151": 80, "C156–B155–O114": 115, "H135–O114–B155": 83}, "imaginary_wavenumber_per_cm": 221, "bonded_neighbours_Å": {"O114": "B155 1.64, Al110 1.82, Al100 1.92", "O128": "H151 0.97, H135 0.98, Al109 1.92", "H135": "O128 0.98", "H151": "O128 0.97", "B155": "C160 1.63, C164 1.64, C156 1.67, O114 1.64", "C156": "H157 1.09, H159 1.10, H158 1.11, B155 1.67"}, "bader_charges_e": {"O114": -1.61, "O128": -1.42, "H135": 0.7, "H151": 0.68, "B155": 2.02, "C156": -0.52}, "gap_eV": {"r²SCAN+rVV10": 4.63, "HSE06-D3(BJ)": 5.28}, "dipole_e_Å": 0.16, "other_bonds_since_the_reactants": "Al100–O128 parted"}, {"state": "intermediate 1", "is": "a minimum", "energy_eV": 0.38, "lengths_Å": {"H151–C156": 2.14, "B155–O114": 1.59, "O128–H151": 0.98, "B155–C156": 1.69, "H135–O128": 1.0, "O114–H135": 2.65}}, {"state": "intermediate 2", "is": "a minimum", "energy_eV": 0.51, "lengths_Å": {"H151–C156": 1.71, "B155–O114": 1.59, "O128–H151": 1.0, "B155–C156": 1.73, "H135–O128": 1.0, "O114–H135": 2.72}}, {"state": "saddle 2", "is": "a saddle", "energy_eV": 0.64, "lengths_Å": {"H151–C156": 1.43, "B155–O114": 1.49, "O128–H151": 1.16, "B155–C156": 1.97, "H135–O128": 0.99, "O114–H135": 2.68}, "angles_deg": {"O128–H151–C156": 163, "B155–C156–H151": 70, "C156–B155–O114": 117, "H135–O114–B155": 91}, "imaginary_wavenumber_per_cm": 707, "bonded_neighbours_Å": {"O114": "B155 1.49, Al110 1.82, Al100 1.96", "O128": "H135 0.99, H151 1.16, Al109 1.87, Al100 2.02", "H135": "O128 0.99", "H151": "O128 1.16", "B155": "O114 1.49, C160 1.63, C164 1.63, C156 1.97", "C156": "H157 1.09, H159 1.10, H158 1.10, B155 1.97"}, "bader_charges_e": {"O114": -1.64, "O128": -1.45, "H135": 0.7, "H151": 0.55, "B155": 2.01, "C156": -0.45}, "gap_eV": {"r²SCAN+rVV10": 4.71, "HSE06-D3(BJ)": 5.35}, "dipole_e_Å": 0.39}, {"state": "the path's end", "is": "a minimum", "energy_eV": -1.48, "lengths_Å": {"H151–C156": 1.09, "B155–O114": 1.36, "O128–H151": 2.4, "B155–C156": 4.13, "H135–O128": 0.97, "O114–H135": 2.7}, "bonded_neighbours_Å": {"O114": "B155 1.36, Al110 1.85, Al100 2.07", "O128": "H135 0.97, Al109 1.81, Al100 1.90", "H135": "O128 0.97", "H151": "C156 1.09", "B155": "O114 1.36, C160 1.59, C164 1.59", "C156": "H157 1.09, H159 1.09, H151 1.09, H158 1.09"}, "bader_charges_e": {"O114": -1.62, "O128": -1.51, "H135": 0.67, "H151": 0.09, "B155": 2.12, "C156": -0.04}, "gap_eV": {"r²SCAN+rVV10": 5.04, "HSE06-D3(BJ)": 5.72}, "dipole_e_Å": 0.68}, {"state": "the surface after the step", "is": "a minimum", "lengths_Å": {"B155–O114": 1.36, "H135–O128": 0.97, "O114–H135": 2.7}, "bonded_neighbours_Å": {"O114": "B155 1.36, Al110 1.85, Al100 2.06", "O128": "H135 0.97, Al109 1.81, Al100 1.90", "H135": "O128 0.97", "B155": "O114 1.36, C160 1.59, C164 1.59"}, "bader_charges_e": {"O114": -1.62, "O128": -1.52, "H135": 0.67, "B155": 2.12}, "gap_eV": {"r²SCAN+rVV10": 5.06, "HSE06-D3(BJ)": 5.74}, "band_edges_from_the_vacuum_eV": {"r²SCAN+rVV10": {"highest_filled": -5.79, "lowest_empty": -0.73}, "HSE06-D3(BJ)": {"highest_filled": -6.55, "lowest_empty": -0.82}}, "dipole_e_Å": 0.68}, {"state": "the leaving gas", "is": "a molecule of CH₄", "lengths_Å": {"H151–C156": 1.09}, "bonded_neighbours_Å": {"H151": "C156 1.09", "C156": "H159 1.09, H151 1.09, H157 1.09, H158 1.09"}, "bader_charges_e": {"H151": -0.04, "C156": 0.1}, "homo_lumo_gap_eV": {"r²SCAN+rVV10": 9.68, "HSE06-D3(BJ)": 10.16}}]}, "structures": {"about": "Positions in Å of the reacting groups and the atoms that hold them, with the vacuum along +z. The slab is periodic in its plane, so two bonded atoms may be printed a cell apart. The minima and saddles are r²SCAN+rVV10's.", "the path's start": "Al100 1.79 5.19 11.38; Al109 3.59 3.12 11.70; Al110 2.71 7.79 11.72; O114 1.58 6.66 12.63; O128 3.16 4.62 12.65; H135 2.08 6.44 13.43; H151 2.65 4.29 13.40; B155 1.11 7.13 15.72; C156 -0.11 6.16 15.81; H157 -0.85 6.50 16.55; H158 0.13 5.12 16.03; H159 -0.64 6.19 14.85; C160 0.89 8.69 15.66; H161 1.34 9.16 16.55; H162 1.46 9.10 14.81; H163 -0.15 9.01 15.62; C164 2.58 6.60 15.73; H165 2.90 6.66 16.79; H166 3.30 7.20 15.17; H167 2.70 5.54 15.46", "saddle 1": "Al100 1.67 5.23 11.32; Al109 3.62 3.07 11.69; Al110 2.71 7.70 11.82; O114 1.79 6.47 12.79; O128 3.30 4.41 13.03; H135 3.36 5.38 13.10; H151 2.55 4.18 13.61; B155 1.71 6.49 14.43; C156 1.09 5.10 15.12; H157 1.17 5.32 16.19; H158 1.59 4.12 15.03; H159 0.01 4.92 14.97; C160 0.73 7.67 14.99; H161 0.76 7.65 16.08; H162 1.10 8.67 14.71; H163 -0.33 7.56 14.72; C164 3.18 6.75 15.10; H165 3.05 6.73 16.18; H166 3.59 7.73 14.84; H167 3.97 6.02 14.89", "saddle 2": "Al100 1.76 5.22 11.39; Al109 3.60 3.09 11.68; Al110 2.67 7.76 11.78; O114 1.69 6.59 12.79; O128 3.29 4.68 12.60; H135 4.04 5.32 12.54; H151 2.82 4.89 13.64; B155 1.76 6.47 14.28; C156 2.45 4.78 15.02; H157 2.12 5.17 15.98; H158 3.52 4.57 15.16; H159 1.93 3.81 14.89; C160 0.31 6.48 15.00; H161 0.42 6.46 16.09; H162 -0.24 7.40 14.76; H163 -0.39 5.67 14.74; C164 2.78 7.47 15.06; H165 2.51 7.52 16.12; H166 2.75 8.49 14.68; H167 3.83 7.14 15.08", "the path's end": "Al100 1.80 5.17 11.40; Al109 3.58 3.12 11.71; Al110 2.69 7.79 11.74; O114 1.62 6.69 12.78; O128 3.17 4.64 12.61; H135 3.91 5.28 12.63; H151 3.16 3.78 14.84; B155 1.62 6.67 14.14; C156 3.11 3.16 15.74; H157 3.21 3.79 16.63; H158 3.92 2.42 15.74; H159 2.15 2.65 15.78; C160 0.50 5.96 15.03; H161 0.97 5.30 15.77; H162 0.05 6.76 15.64; H163 -0.32 5.45 14.54; C164 2.74 7.36 15.04; H165 2.40 7.51 16.07; H166 3.11 8.31 14.66; H167 3.60 6.66 15.12"}, "run_times": ["search for the step's paths with the learned potential PET-MAD and D3(BJ) (167 atoms): 4,509 s on 16 vCPUs (AMD EPYC).", "first guesses at the step's saddles with the learned potential PET-MAD and D3(BJ) (167 atoms): 599 s on 16 vCPUs (AMD EPYC).", "searches for saddles and their ends with a learned potential, and not DFT, 3 runs (167 atoms): 25 to 162 s each on one shared H100.", "turning groups about their bonds, with no energies: 3 s on 4 vCPUs (AMD EPYC).", "relaxations with a learned potential, and not DFT, 2 runs (162 to 167 atoms): 34 to 51 s each on one shared H100.", "checks of the proposed structures with the learned potential PET-MAD and D3(BJ), 2 runs (167 atoms): 37 to 347 s each on 8 vCPUs (AMD EPYC, Intel Xeon).", "r²SCAN+rVV10 relaxation in VASP, with the learned potential PET-MAD choosing the steps (154 atoms): 700 s on 16 vCPUs (AMD EPYC).", "r²SCAN+rVV10 single point in VASP, after a rough start in RPBE, 16 runs (154 to 167 atoms): 285 to 431 s each on 32 vCPUs (AMD EPYC, Intel Xeon).", "r²SCAN+rVV10 relaxation of a molecule in VASP, with the learned potential PET-MAD choosing the steps, 3 runs (5 to 13 atoms): 84 to 2,330 s each on 8 vCPUs (AMD EPYC).", "r²SCAN+rVV10 single point of a molecule in VASP, after a rough start in RPBE, 3 runs (5 to 13 atoms): 99 to 155 s each on 8 vCPUs (AMD EPYC).", "r²SCAN+rVV10 search for saddles and their ends in VASP, with the learned potential PET-MAD choosing the steps, 3 runs (167 atoms): 5,213 to 8,764 s each on 32 vCPUs (AMD EPYC, Intel Xeon).", "r²SCAN+rVV10 relaxation in VASP, with the learned potential PET-MAD choosing the steps, 9 runs (162 to 167 atoms): 281 to 672 s each on 32 vCPUs (AMD EPYC).", "search for the lowest product with the learned potential PET-MAD and D3(BJ) (167 atoms): 697 s on 16 vCPUs (AMD EPYC).", "rev-vdW-DF2 single point of a molecule in VASP, after a rough start in RPBE, 2 runs (5 to 13 atoms): 45 to 60 s each on 8 vCPUs (AMD EPYC, Intel Xeon).", "RPBE single point of a molecule in VASP, after a rough start in RPBE, 2 runs (5 to 13 atoms): 19 to 34 s each on 8 vCPUs (AMD EPYC, Intel Xeon).", "HSE06-D3(BJ) single point of a molecule in VASP, after a rough start in RPBE, 2 runs (5 to 13 atoms): 29 to 65 s each on 8 vCPUs (AMD EPYC, Intel Xeon).", "rev-vdW-DF2 single point in VASP, after a rough start in RPBE, 6 runs (154 to 167 atoms): 230 to 363 s each on 16 vCPUs (AMD EPYC).", "RPBE single point in VASP, after a rough start in RPBE, 6 runs (154 to 167 atoms): 222 to 354 s each on 16 vCPUs (AMD EPYC, Intel Xeon).", "HSE06-D3(BJ) single point in VASP, after a rough start in RPBE, 6 runs (154 to 167 atoms): 475 to 785 s each on 32 vCPUs (AMD EPYC, Intel Xeon).", "r²SCAN+rVV10 force constants by finite differences in VASP, 6 runs (154 to 167 atoms): 3,226 to 11,673 s each on 32 vCPUs (AMD EPYC).", "r²SCAN+rVV10 force constants by finite differences in VASP, 2 runs (5 to 13 atoms): 1,046 to 2,977 s each on 8 vCPUs (AMD EPYC, Intel Xeon)."]}